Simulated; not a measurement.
{"formula": "SrRuPdSn2", "space_group": "P4/nmm", "property": "electric field gradients and quadrupole couplings", "method": {"name": "r²SCAN", "program": "our DFT code", "known_error": "In our tests on 74 crystals, 83 quadrupole couplings of various elements lay typically 10% from the measured ones, and within 25% four times in five, though small ones can be far off."}, "notes": ["The gradients are for atoms at rest. Vzz is the tensor's principal value of largest size. A coupling is the size of eQVzz/h, for the isotope's tabulated quadrupole moment Q (Stone, IAEA, INDC(NDS)-0833, 2021). A site's number counts its element's sites in the structure's order.", "Spin–orbit coupling is left out, which can move the gradients at and beside Sn. In our tests it moved some heavy elements' by next to nothing, and Bi's in Bi₂Se₃ by over half.", "The gradient at Pd is what is left of large parts that cancel. In our repeats of gradients over 0.3 × 10²¹ V/m² that passed our other checks, our DFT code's and VASP's sizes differed by over a quarter at 3 of 36 sites of Pd and 12 of 55 of Pt."], "caution": "Some of these results are doubtful; see the notes after them.", "values": {"sites": {"Sr": {"Vzz_1e21_V_per_m2": -1.01, "asymmetry": 0.0, "isotope": "87Sr", "quadrupole_coupling_size_MHz": 7.43, "highest_NQR_line_MHz": 1.24}, "Ru": {"Vzz_1e21_V_per_m2": 5.47, "asymmetry": 0.0, "isotope": "101Ru", "quadrupole_coupling_size_MHz": 60.9, "highest_NQR_line_MHz": 18.3}, "Pd": {"Vzz_1e21_V_per_m2": -1.65, "asymmetry": 0.0, "Vzz_axis": "along c (towards a neighbouring Sn)", "isotope": "105Pd", "quadrupole_coupling_size_MHz": 26.4, "highest_NQR_line_MHz": 7.91}, "Sn1": {"Vzz_1e21_V_per_m2": -11.9, "asymmetry": 0.0}, "Sn2": {"Vzz_1e21_V_per_m2": 5.68, "asymmetry": 0.0}}}, "structure": {"origin_choice": 2, "cell": {"a": 4.611, "c": 10.754}, "sites": [["Sr", "2c", 0.25, 0.25, 0.233], ["Ru", "2a", 0.75, 0.25, 0], ["Pd", "2c", 0.25, 0.25, 0.6313], ["Sn", "2b", 0.75, 0.25, 0.5], ["Sn", "2c", 0.25, 0.25, 0.8849]], "relaxed_in": "r²SCAN", "starting_structure": "a calculated one from the Open Quantum Materials Database"}, "ground_state": {"method": "r²SCAN", "program": "our DFT code", "energy_above_hull_meV_per_atom": 71, "magnetic_order": "none"}, "notes_on_the_results": {"notes": ["At Pd, a coarser mesh of k-points changes the gradient by 8%.", "By Löwdin's projections, Pd's d orbitals hold 9.37 electrons, and dxy + dx²−y² − (dxz + dyz)/2 − dz² is −0.05, with z along the axis of Vzz. These counts move charge from anions to cations, so they compare only between sites with like neighbours, and to about 0.03 electron. A positive imbalance makes Vzz more positive, but uneven p orbitals, which aren't counted, often outweigh it.", "At Sr, Ru, Sn1 and Sn2, a coarser mesh of k-points may change the gradient by up to a quarter, or by 0.04 × 10²¹ V/m² where it is small."]}, "run_times": {"this_property": ["Our DFT code, r²SCAN single point with electric field gradients (10 atoms, 1,690 k-points): 12 s on 16 vCPUs (AMD EPYC).", "Our DFT code, r²SCAN single point with electric field gradients (10 atoms, 784 k-points): 59 s on 4 vCPUs (Intel Xeon).", "Our DFT code, r²SCAN single point (10 atoms, 384 k-points): 58 s on 4 vCPUs (Intel Xeon).", "Together these used 11 vCPU-minutes."]}}